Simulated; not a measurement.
{"conductor": "Ta (bcc)", "space_group": "Im-3m (229)", "shape": "a free-standing (100) film", "atoms_in_the_bare_cut's_repeat": "Ta4", "nominal_thickness_nm_at_r²SCAN's_lattice": 0.66, "series": ["The (100) films of Ta (bcc)", "Conductors' bare films of about 0.7 nm in thickness"], "about": "The ballistic conductance counts the channels that are open along the current, with the atoms at rest. It's the most that this perfect periodic structure could pass, with ideal contacts, and isn't a resistivity: a real line conducts far less once it's longer than a mean free path, and roughness can scatter its surface's states most.", "method": "Plane-wave PAW DFT in VASP, in r²SCAN, PBEsol, RPBE and PBEsol+SOC, at 450 eV, with the datasets Ta_pv, about 15 Å of vacuum and no dipole correction. The structure is r²SCAN's, and in PBEsol and RPBE it's scaled evenly to that method's own bulk volume, without being relaxed again. PBEsol+SOC adds spin–orbit coupling to PBEsol's converged potential, without further self-consistency. The self-consistent run, which gives the work function, has a Gaussian smearing of 0.06 eV, and k-points that span 60 Å or more. In its fixed potential we took the bands and their slopes at 1260 k-points in r²SCAN, on a mesh that is 4 times as fine near the Fermi level. Our own script then continued each level linearly across its cell of that mesh, found the chemical potential at 300 K, and averaged the number of open channels over the electrons' energies. The bulk's values are calculated likewise, along the same direction. The nominal thickness is that of a layer that holds the conductor's atoms at the bulk's mean volume for an atom. The excess energy is at 0 K, over as much of the bulk crystal as its atoms make. 1 fΩ m² is 10⁻¹⁵ Ω m², and one quantum is 77.5 µS.", "structure_found_by": "It's a flat cut through the crystal. It keeps r²SCAN's bulk lattice along its plane, in the shortest repeat. PBEsol relaxed all its atoms, both as cut and from a shaken start with no symmetry. The shaken one ended no lower, to within 4 meV, so r²SCAN then relaxed the other. Longer repeats and other packings weren't searched, so it needn't be the lowest form, and a real film might reconstruct or break up. r²SCAN's relaxation has 0.1 eV of smearing, and k-points that span 40 Å or more. With those it also tried a start with parallel moments and one with mixed signs. No moment of 0.1 μB stayed that lowers the cell by 3 meV, so the final runs start with no spin.", "tests": "Our sums gave free electrons' exact conductance within 1% in one, two and three dimensions, but they can miscount at a node or a small gap, usually upwards, unless the mesh there is very fine. Several metals' bulk conductances are within about 1% of those that a second code, our DFT code, gave by another method, and CoSi's and CuAl2's within 3%. A finer mesh moved most tested bulks' by at most about 1%. In seven films, of Cu, Ru, Mo, NiAl, MoP, CoSi and NbAs, a cutoff of 600 eV, 5 Å more vacuum, denser k-points or a finer mesh for the bands moved r²SCAN's conductance by at most 1.1%, its excess energy by 0.4% and its work function by 0.03 eV (0.7%). ", "lab_check": "The conductance hasn't been checked against measurements. The work functions missed our check, on 24 clean faces of ten elements, in films of 1.5 nm or more, against Derry, Kern and Worth's recommended values (as arXiv:1902.07811 quotes them). On average r²SCAN's were 0.28 eV (5.9%) off, PBEsol's 0.20 eV (4.2%) and RPBE's 0.41 eV (8.7%), mostly too low, where our mark was 5%. Their changes between faces were 38 to 43% off, against a mark of 35%, though about 89% had the right sign.", "results": {"r²SCAN": {"ballistic_conductance_along": {"[001]": {"in_quanta_of_2e2_over_h_per_nm_of_width": 5.94, "per_area_of_the_cross_section_per_fOhm_m2": 0.696, "the_bulk's_per_fOhm_m2": 1.76, "over_the_bulk's": 0.395, "quanta_with_the_chemical_potential_shifted_by_eV": {"-0.2": 7.62, "-0.1": 5.7, "+0.1": 7.39, "+0.2": 9.15}, "conductivity_over_the_bulk's_if_all_states_had_one_lifetime": 0.264}, "[011]": {"in_quanta_of_2e2_over_h_per_nm_of_width": 5.82, "per_area_of_the_cross_section_per_fOhm_m2": 0.682, "the_bulk's_per_fOhm_m2": 1.7, "over_the_bulk's": 0.401, "quanta_with_the_chemical_potential_shifted_by_eV": {"-0.2": 7.62, "-0.1": 5.62, "+0.1": 7.56, "+0.2": 9.77}, "conductivity_over_the_bulk's_if_all_states_had_one_lifetime": 0.264}}, "density_of_states_at_the_chemical_potential_per_eV_and_atom_of_the_conductor": 0.785, "the_bulk's_density_of_states": 1.22, "work_function_eV": 3.85, "excess_energy_eV_per_atom": 0.988, "excess_energy_per_nominal_surface_J_m2": 2.89}, "PBEsol": {"lengths_scaled_by": 0.992, "ballistic_conductance_along": {"[001]": {"in_quanta_of_2e2_over_h_per_nm_of_width": 7.31, "per_area_of_the_cross_section_per_fOhm_m2": 0.863, "the_bulk's_per_fOhm_m2": 1.85, "over_the_bulk's": 0.467, "quanta_with_the_chemical_potential_shifted_by_eV": {"-0.2": 8.94, "-0.1": 8.48, "+0.1": 7.83, "+0.2": 9.91}, "conductivity_over_the_bulk's_if_all_states_had_one_lifetime": 0.269}, "[011]": {"in_quanta_of_2e2_over_h_per_nm_of_width": 7.27, "per_area_of_the_cross_section_per_fOhm_m2": 0.858, "the_bulk's_per_fOhm_m2": 1.79, "over_the_bulk's": 0.479, "quanta_with_the_chemical_potential_shifted_by_eV": {"-0.2": 8.96, "-0.1": 8.55, "+0.1": 8.06, "+0.2": 10.2}, "conductivity_over_the_bulk's_if_all_states_had_one_lifetime": 0.269}}, "density_of_states_at_the_chemical_potential_per_eV_and_atom_of_the_conductor": 1.3, "the_bulk's_density_of_states": 1.26, "work_function_eV": 3.93, "excess_energy_eV_per_atom": 1.018, "excess_energy_per_nominal_surface_J_m2": 3.03}, "RPBE": {"lengths_scaled_by": 1.0092, "ballistic_conductance_along": {"[001]": {"in_quanta_of_2e2_over_h_per_nm_of_width": 6.3, "per_area_of_the_cross_section_per_fOhm_m2": 0.731, "the_bulk's_per_fOhm_m2": 1.74, "over_the_bulk's": 0.42, "quanta_with_the_chemical_potential_shifted_by_eV": {"-0.2": 8.36, "-0.1": 7.6, "+0.1": 7.6, "+0.2": 9.66}, "conductivity_over_the_bulk's_if_all_states_had_one_lifetime": 0.273}, "[011]": {"in_quanta_of_2e2_over_h_per_nm_of_width": 6.22, "per_area_of_the_cross_section_per_fOhm_m2": 0.722, "the_bulk's_per_fOhm_m2": 1.68, "over_the_bulk's": 0.428, "quanta_with_the_chemical_potential_shifted_by_eV": {"-0.2": 8.41, "-0.1": 7.64, "+0.1": 7.79, "+0.2": 10.1}, "conductivity_over_the_bulk's_if_all_states_had_one_lifetime": 0.273}}, "density_of_states_at_the_chemical_potential_per_eV_and_atom_of_the_conductor": 0.968, "the_bulk's_density_of_states": 1.33, "work_function_eV": 3.71, "excess_energy_eV_per_atom": 0.889, "excess_energy_per_nominal_surface_J_m2": 2.55}, "PBEsol+SOC": {"lengths_scaled_by": 0.992, "ballistic_conductance_along": {"[001]": {"in_quanta_of_2e2_over_h_per_nm_of_width": 7.4, "per_area_of_the_cross_section_per_fOhm_m2": 0.874, "the_bulk's_per_fOhm_m2": 1.86, "over_the_bulk's": 0.469, "quanta_with_the_chemical_potential_shifted_by_eV": {"-0.2": 9.04, "-0.1": 8.34, "+0.1": 7.82, "+0.2": 7.74}, "conductivity_over_the_bulk's_if_all_states_had_one_lifetime": 0.238}, "[011]": {"in_quanta_of_2e2_over_h_per_nm_of_width": 7.29, "per_area_of_the_cross_section_per_fOhm_m2": 0.86, "the_bulk's_per_fOhm_m2": 1.8, "over_the_bulk's": 0.477, "quanta_with_the_chemical_potential_shifted_by_eV": {"-0.2": 8.99, "-0.1": 8.26, "+0.1": 7.74, "+0.2": 7.66}, "conductivity_over_the_bulk's_if_all_states_had_one_lifetime": 0.238}}, "density_of_states_at_the_chemical_potential_per_eV_and_atom_of_the_conductor": 1.41, "the_bulk's_density_of_states": 1.3}}, "agreement_on_the_conductance_per_area": {"[001]": {"range_across_methods_as_percent_of_their_mean": 22, "it_is": "below the bulk's in every method"}, "[011]": {"range_across_methods_as_percent_of_their_mean": 23, "it_is": "below the bulk's in every method"}}, "inside_the_film": {"about": "In r²SCAN. The shares of the conductance along [001] weigh each state by its projections on the atoms' spheres, which favour d orbitals.", "layers": 4, "spacings_of_the_top_layers_in_the_bulk_and_here_A": [[1.654, 1.5], [1.654, 1.662], [1.654, 1.5]], "percent_of_the_conductance_by_layer_from_the_top": [["Ta", 33.9], ["Ta", 16.1], ["Ta", 16.1], ["Ta", 33.9]]}, "structure_in_r²SCAN": {"repeat_A": [[3.3087, 0.0, 0.0], [0.0, 3.3087, 0.0]], "currents'_directions": {"[001]": [1.0, 0.0, 0.0], "[011]": [0.707, -0.707, 0.0]}, "atoms_A": [["Ta", 1.654, 1.654, 7.669], ["Ta", 0.0, 0.0, 9.169], ["Ta", 1.654, 1.654, 10.831], ["Ta", 0.0, 0.0, 12.331]]}, "run_times": ["r²SCAN relaxation of a bulk crystal, in VASP, 2 runs (1 atoms): 11 to 31 s each on 16 vCPUs (AMD EPYC, Intel Xeon).", "r²SCAN bands of a bulk crystal, in VASP (1 atoms): 319 s on 16 vCPUs (Intel Xeon).", "PBEsol relaxation of a bulk crystal, in VASP, 2 runs (1 atoms): 5 to 12 s each on 16 vCPUs (AMD EPYC, Intel Xeon).", "PBEsol bands of a bulk crystal, in VASP (1 atoms): 77 s on 16 vCPUs (AMD EPYC).", "RPBE relaxation of a bulk crystal, in VASP, 2 runs (1 atoms): 8 to 14 s each on 16 vCPUs (AMD EPYC).", "RPBE bands of a bulk crystal, in VASP (1 atoms): 88 s on 16 vCPUs (AMD EPYC).", "PBEsol bands with spin–orbit coupling of a bulk crystal, in VASP (1 atoms): 309 s on 16 vCPUs (Intel Xeon).", "PBEsol relaxation of a film, in VASP, 2 runs (4 atoms): 101 to 203 s each on 16 vCPUs (Intel Xeon).", "r²SCAN relaxation of a film, in VASP (4 atoms): 115 s on 16 vCPUs (AMD EPYC).", "r²SCAN single point of a film, in VASP, 2 runs (4 atoms): 234 to 370 s each on 16 vCPUs (Intel Xeon).", "r²SCAN bands of a film, in VASP (4 atoms): 1,319 s on 16 vCPUs (AMD EPYC).", "r²SCAN single point of a bulk crystal, in VASP (1 atoms): 56 s on 16 vCPUs (AMD EPYC).", "PBEsol bands of a film, in VASP (4 atoms): 357 s on 16 vCPUs (AMD EPYC).", "PBEsol single point of a bulk crystal, in VASP (1 atoms): 28 s on 16 vCPUs (Intel Xeon).", "RPBE bands of a film, in VASP (4 atoms): 433 s on 16 vCPUs (AMD EPYC).", "RPBE single point of a bulk crystal, in VASP (1 atoms): 21 s on 16 vCPUs (AMD EPYC).", "PBEsol bands with spin–orbit coupling of a film, in VASP (4 atoms): 1,984 s on 16 vCPUs (AMD EPYC)."]}